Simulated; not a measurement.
{"formula": "BaSr4O5", "space_group": "C2/m", "property": "large polarons", "method": {"name": "r²SCAN, by Fröhlich's model and Feynman's solution of it, from the band masses, the Born charges and the vibrations at Γ", "program": "dft", "known_error": "In our tests on six simple semiconductors and halides, the electrons' coupling lay within 20% of the value that follows from measurements in five (listed by Devreese, arXiv:cond-mat/0004497) and was half of it in CuCl (whose measured phonon we took from memory), and holes, edges of d or f bands and compounds of Pb, Bi or Po weren't tested."}, "notes": ["Masses are in electron masses, at the polar phonons' energy from each band edge, and α is the Fröhlich coupling. The model leaves out short-range forces, which can trap a carrier whatever its α.", "Here k is in the reciprocal vectors of the cell that is given.", "The remaining notes are on the crystal's structure and ground state.", "The gap in r²SCAN is typically 20 to 30% too narrow, by our tests."], "values": {"electron_frohlich_coupling": null, "electron_polaron_binding_meV": null, "electron_polaron_mass_m_e": null, "hole_frohlich_coupling": null, "hole_polaron_binding_meV": null, "hole_polaron_mass_m_e": null, "mean_longitudinal_polar_phonon_meV": 55}, "structure": {"cell": {"a": 12.295, "b": 3.698, "c": 9.095, "beta": 119.55}, "sites": [["Ba", "2a", 0, 0, 0], ["Sr", "4i", 0.1982, 0, 0.7963], ["Sr", "4i", 0.399, 0, 0.5952], ["O", "2c", 0, 0, 0.5], ["O", "4i", 0.2038, 0, 0.309], ["O", "4i", 0.3943, 0, 0.108]], "relaxed_in": "r²SCAN", "starting_structure": "a calculated one from the Alexandria database"}, "ground_state": {"method": "r²SCAN", "program": "dft", "energy_above_hull_meV_per_atom": 17, "magnetic_order": "none"}, "notes_on_the_results": {"notes": ["ε∞ is 3.61 and ε₀ is 21.4, and 1/ε∞ − 1/ε₀, as a mean over directions, is 0.230. The longitudinal polar modes that screen most lie at about 57 meV.", "Electrons, at the zone-boundary point k = (1, 0, 0): the conductivity mass is 0.53, and α uses ⟨√m⟩² = 0.57. Summed over the polar modes, α is 2.74, and with a mean phonon of 55 meV the length √(ħ/2mω) is 11.0 Å. The polaron is bound by 157 meV, and its mass is 0.99. By direction and band, the masses run from about 0.38 to 1.3 or more, so one mass stands for them only roughly. None of these numbers for the electrons counts as a value, since in r²SCAN another valley at the zone-boundary point k = (0.5, 0.5, 0), or a flat stretch of the band, lies within 0.05 eV of their edge, and the model leaves that out.", "Holes, at the zone-boundary point k = (0.5, 0.5, 0): the conductivity mass is 1.8, and α uses ⟨√m⟩² = 2.2, over 2 bands. Summed over the polar modes, α is 5.40, and with a mean phonon of 55 meV the length √(ħ/2mω) is 5.6 Å. The polaron is bound by 324 meV, and its mass is 22. With the band's anisotropy, the coupling is taken to add to the polaron's mass as α = 6.77 would in a round band. The bands' mixing, which is left out, would make the polaron heavier. By direction and band, the masses run from about 0.63 to 8.0 or more, so one mass stands for them only roughly. The polaron's mass is unsure, since at so strong a coupling it rises steeply with any error in α, and the carrier may trap itself. None of these numbers for the holes counts as a value, since in r²SCAN another valley at Γ, or a flat stretch of the band, lies within 0.05 eV of their edge, and the model leaves that out."]}, "run_times": {"this_property": ["r²SCAN DFPT Γ-point phonons, permittivity and Born charges with their ground state (10 atoms, 54 k-points, further k-points of its own for the field's response): 22 s on 16 vCPUs (AMD EPYC).", "r²SCAN single point with band energies, 6 runs (10 atoms, 54 k-points): from 6 s (bands at 5 k-points) to 16 s (bands at 105 k-points) on 4 vCPUs (AMD EPYC), summing to 56 s.", "r²SCAN single point with band energies (10 atoms, 54 k-points, bands at 189 k-points): 11 s on 16 vCPUs (AMD EPYC).", "Together these used 13 vCPU-minutes."]}}